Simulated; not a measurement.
{"formula": "IrHCl6", "space_group": "C2/m", "property": "band gap", "method": {"name": "HSE06, without phonons or spin–orbit coupling", "program": "The DFT code (and the DFT code for the ground state's spin–orbit coupling)", "known_error": "In our one test on a magnet of a 4d or 5d metal HSE06's gap was about 2 eV wider than the measured one, and in 44 magnetic insulators of 3d metals it missed by 0.7 eV on average."}, "notes": ["Whether the gap is direct is judged in the zone of the magnetic cell, which is twice as large as the crystal's primitive cell and folds its bands.", "HSE06 with spin–orbit coupling isn't set up here for magnets.", "Spin–orbit coupling, which is left out, may change this gap.", "An atomic sphere holds only a third to three quarters of a 4d or 5d ion's spin.", "The remaining notes are on the crystal's structure and ground state.", "The ground state's two gaps alone don't show whether spin–orbit coupling has inverted the bands.", "Without a U, r²SCAN+rVV10 can turn an insulating oxide or halide with moments into a metal.", "The magnetic orders were compared without spin–orbit coupling, which is strong on Ir, and can change which is lowest.", "r²SCAN+rVV10 can give a metal moments that are too large, or that the real one lacks, and can choose the wrong order."], "caution": "The crystal's structure or ground state is in some doubt; see the notes after the results.", "values": {"band_gap_eV": 0.72, "gap_type": "indirect", "least_direct_gap_eV": 0.89, "band_gap_with_spin_orbit_eV": null, "sizes_of_the_largest_moments_within_atomic_spheres_μB": {"Ir": 0.92, "Cl": 0.13}}, "structure": {"cell": {"a": 6.093, "b": 10.296, "c": 5.979, "beta": 113.24}, "sites": [["Ir", "2a", 0, 0, 0], ["H", "2c", 0, 0, 0.5], ["Cl", "4i", 0.216, 0, 0.751], ["Cl", "8j", 0.2456, 0.1575, 0.2373]], "relaxed_in": "r²SCAN+rVV10", "starting_structure": "a calculated one from the Alexandria database"}, "ground_state": {"method": "r²SCAN+rVV10", "program": "The DFT code, and the DFT code for spin–orbit coupling, in r²SCAN's locally collinear form", "energy_above_hull_meV_per_atom": 40, "band_gap_eV": 0.0, "band_gap_with_spin_orbit_eV": 0.07, "magnetic_order": "antiferromagnetic", "kind_of_order_is_decided_in_this_method": false}, "notes_on_the_results": {"notes": ["The structure was relaxed as a metal's, since r²SCAN+rVV10 leaves it no gap.", "The remaining notes are on the crystal's structure and ground state.", "The magnetic order is undecided, since the lowest states are too close to rank with confidence.", "By the formula's charges, its Ir has four 5d electrons, and in an octahedron spin–orbit coupling usually leaves such an ion with no moment (J = 0). So the real crystal may well have no moments on Ir, and no order of them. In our tests K₂OsBr₆ and Ba₂YIrO₆ kept their moments even with the coupling, though both are really non-magnetic (Warzanowski et al., doi:10.1103/PhysRevB.108.125120, 2023; and Hammerath et al., arXiv:1707.06027, 2017).", "The run with the coupling has a gap of 0.07 eV, and the ground state has none without it, where one under 0.05 eV counts as none. The run with the coupling was started afresh, and also from larger moments. The starts ended within 0.1 meV per atom of each other, and the first is given. The spins' common axis was held where it started, and another may be lower in energy.", "With spin–orbit coupling, Ir's spin density can point many ways within each atom, and r²SCAN has no unique form for that. The run with it takes the locally collinear form, which follows the spin's direction at each point. The gap and Ir's spin can depend strongly on that choice, and on the code. The projected form, which is the DFT code's default and takes only the spin along one axis, tends to give narrower gaps, and the multicollinear form wider ones. None is known to be the most accurate."]}, "run_times": {"this_property": ["HSE06 single point with band energies, 2 runs (16 atoms, 54 k-points, spin-polarised): 82 s (bands at 4 k-points) and 91 s (bands at 7 k-points) on 16 vCPUs (Intel Xeon).", "HSE06 single point with band energies (16 atoms, 54 k-points, bands at 4 k-points, spin-polarised): 92 s on 32 vCPUs (Intel Xeon).", "PBEsol+U single point, 5 runs (16 atoms, 8 k-points, spin-polarised): 10 to 16 s each on 4 vCPUs (Intel Xeon), summing to 62 s.", "PBEsol+U search for the lowest filling of the orbitals (16 atoms, 8 k-points, spin-polarised, light settings): 62 s on 4 vCPUs (Intel Xeon).", "Together these used 1.7 vCPU-hours."]}}